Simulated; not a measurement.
{"formula": "Ti6MoRh5", "space_group": "Cmmm", "property": "plasma frequency and Fermi velocity", "method": {"name": "r²SCAN", "program": "The DFT code and BoltzTraP2 26.3.1", "known_error": "In our tests on 28 metals, its plasma frequencies missed the measured ones by 13% in the median and were mostly too high, most of all in the magnets Fe and FeSn, at 1.7 and 2.6 times the measured."}, "notes": ["BoltzTraP2 interpolated the bands from 3531 irreducible k-points. The sums over the Fermi surface are at 300 K, without spin–orbit coupling. The plasma frequency is Drude's, unscreened. All electrons are taken to have one mean free path λ, which isn't calculated. Correlations that make electrons heavier are left out."], "structure": {"cell": {"a": 4.345, "b": 13.044, "c": 6.267}, "sites": [["Ti", "4k", 0, 0, 0.2473], ["Ti", "8n", 0, 0.3348, 0.2493], ["Mo", "2b", 0.5, 0, 0], ["Rh", "2c", 0.5, 0, 0.5], ["Rh", "4i", 0, 0.1694, 0], ["Rh", "4j", 0, 0.167, 0.5]], "relaxed_in": "r²SCAN", "starting_structure": "a calculated one from the Alexandria database"}, "values": {"plasma_frequency_eV": 4.04, "rms_fermi_velocity_1e5_m_per_s": 3.17, "resistivity_times_mean_free_path_1e-16_ohm_m2": 10.3, "lowest_plasma_frequency_eV": 3.7, "highest_plasma_frequency_eV": 4.64, "resistivity_times_mean_free_path_along_best_axis_1e-16_ohm_m2": 8.09, "resistivity_times_mean_free_path_along_worst_axis_1e-16_ohm_m2": 12.0}, "ground_state": {"method": "r²SCAN", "program": "dft", "energy_above_hull_meV_per_atom": 8, "magnetic_order": "none"}, "notes_on_the_results": {"notes": ["The plasma frequency is 4.64 eV along c, 3.72 along b and 3.70 along a, with a root mean square of 4.04. On their own k-mesh, these sums have 0.92 states per eV and atom at the Fermi level.", "The resistivity times λ is 8.09 × 10⁻¹⁶ Ω m² along c, 11.9 along b and 12.0 along a, with a harmonic mean of 10.3."]}, "run_times": {"this_property": ["r²SCAN single point with band energies, 13 runs (12 atoms, 270 k-points): from 11 s (bands at 88 k-points) to 35 s (bands at 883 k-points) on 16 vCPUs (AMD EPYC), summing to 4.8 min.", "BoltzTraP2, band interpolation and Boltzmann transport, 4 runs (12 atoms, 11 bands): from 4 s (88 irreducible k-points) to 9 s (1,296 irreducible k-points) on 4 vCPUs (Intel Xeon), summing to 22 s.", "BoltzTraP2, band interpolation and Boltzmann transport (12 atoms, 11 bands, 3,531 irreducible k-points): 45 s on 32 vCPUs (AMD EPYC).", "Together these used 1.7 vCPU-hours."]}}